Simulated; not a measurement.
{"formula": "MoSi2", "space_group": "I4/mmm", "property": "dilute substitutional solute", "of": {"solute": "Ta"}, "method": {"name": "r²SCAN supercell, relaxed in a fixed cell and corrected for its strain", "program": "dft", "known_error": "In pure non-magnetic metals, plain r²SCAN missed 22 measured heats of solution by 0.13 eV on average and up to 0.5, 32 changes of volume by 0.6 Å³ and up to 3.8, with transition metals' the worst, and 18 bindings with a vacancy by 0.07 eV and up to 0.2, and all three heats at saturation were 0.3 to 0.7 eV too high; no compound was checked."}, "notes": ["One atom of Ta took the place of one of Mo or Si in a supercell of 60 atoms that repeats every 10.1 Å, and the atoms were relaxed in the fixed cell. Each of two unlike sites was calculated.", "No site between the atoms was calculated. Each relaxation kept its starting symmetry, so a lower form with less would have been missed. Zero-point motion and the entropy of vibrations are left out."], "structure": {"cell": {"a": 3.202, "c": 7.819}, "sites": [["Mo", "2a", 0, 0, 0], ["Si", "4e", 0, 0, 0.3353]], "relaxed_in": "r²SCAN", "starting_structure": "a measured one from the Crystallography Open Database"}, "values": {"replaces": "Mo", "heat_of_solution_from_its_element_eV": -0.96, "chemical_potential_of_the_replaced_atom_for_that_heat_from_its_element_eV": -1.41, "heat_of_solution_at_saturation_eV": 0.42, "change_of_volume_Å3_per_solute_atom": 3.1, "strongest_binding_with_a_neighbouring_vacancy_that_is_not_rare_at_that_chemical_potential_eV": null}, "ground_state": {"method": "r²SCAN", "program": "dft", "energy_above_hull_meV_per_atom": 0, "magnetic_order": "none"}, "notes_on_the_results": {"notes": ["With a lone vacancy of Si, a check fails. The electrons or holes that it frees crowd the bands of so small a supercell, which can make its energy far too high. So any figure below for the binding energy is only as calculated, and doesn't count as a value.", "Its heat of solution on Mo is −0.96 eV, counted from bcc Ta (space group Im-3m), so dissolving it gives off heat. That is for the growth of the host that favours the solute most, with a chemical potential, counted from the element at 0 K, of −1.41 eV for Mo, in equilibrium with elemental Si. It would be 1.83 eV on Si, in the growth that favours each. So those differences aren't site preferences. In a growth in which the host is poorest in Mo, the Ta prefers the site of Mo to that of Si by 3.34 eV. In a growth in which the host is poorest in Si, the Ta prefers the site of Mo to that of Si by 1.68 eV. At saturation the heat on Mo is 0.42 eV, with chemical potentials, counted from the elements at 0 K, of −0.94 eV for Ta and −0.97 eV for Mo, in equilibrium with solid TaSi₂ from the Materials Project. The higher that is, the less dissolves.", "Relaxing moves the nearest atoms: 10 Si by 0.01 Å outwards on average. By the cell's stress and the host's bulk modulus, each atom of Ta would swell the crystal by 3.1 Å³, or 24% of a mean atom's volume. The Ta has next to no moment.", "Its binding energy with a vacancy of Mo at 3.20 Å is −0.20 eV, so they repel. There the Ta, which is on Mo, moves 0.01 Å towards the empty site. With other neighbours it is −0.02 eV for Si at 2.60 Å and −0.18 eV for Si at 2.62 Å. Each is counted from the solute and the vacancy in cells of their own, with every cell corrected for its strain. A lone vacancy takes 2.51 eV on Mo and 2.95 eV on Si, in the growth for which the heat of solution is given. A kind that takes over 0.3 eV more than the cheapest is rare, and its binding doesn't count.", "With a vacancy of Si at 2.60 Å, a check fails. The electrons or holes that it frees crowd the bands of so small a supercell, which can make its energy far too high. That bears on no value, but does on any figure above for that site or pair."]}, "run_times": {"this_property": ["Choice of a supercell: 4 s on 16 vCPUs (Intel Xeon).", "r²SCAN single point, 3 runs (3 atoms, 4,000 k-points): 35 to 55 s each on 4 vCPUs (Intel Xeon), summing to 2.4 min.", "r²SCAN single point, 17 runs: from 20 s (59 atoms, 3×3×3 k-mesh, spin-polarised) to 3.9 min (59 atoms, 200 k-points) on 16 vCPUs, summing to 20 min.", "r²SCAN relaxation in a fixed cell, 14 runs (3×3×3 k-mesh): from 18 s (60 atoms, 5 steps) to 76 s (59 atoms, 7 steps) on 16 vCPUs (AMD EPYC), summing to 8.1 min.", "Together these used 7.8 vCPU-hours.", "Its runs, timed or not, include those on the perfect crystal, but not any shared ones behind its elements' energies and its competing phases."]}}